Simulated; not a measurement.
{"property": "adsorption energy", "adsorbate": "H2", "adsorbate_name": "hydrogen", "adsorbate_formula": "H2", "surface": "θ-TaN(0001), with a full layer of NH in the places of the next N", "series": ["Adsorption of light diatomic gases on θ-TaN(0001), with a full layer of NH in the places of the next N, changing the molecule", "Adsorption of H2 on NHx-ended nitrides, changing the nitride"], "definition": "The energy of the slab with one adsorbate, less those of the relaxed clean slab and the free adsorbate, so that a negative one means binding. It has no zero-point, thermal or spin–orbit term.", "method": "Plane-wave PAW DFT, with a dipole correction and Gaussian smearing of 0.2 eV, extrapolated to none. r²SCAN+rVV10 relaxed the slabs at a cutoff of 570 eV with a shifted 2×2 mesh, and their energies are single points with a shifted 3×3 mesh. rev-vdW-DF2 and vdW-DF2 each relaxed the lowest structure and its references again, with no search of its own (so a looser form may be lower in it) and with the slab scaled to its own lattice, at 510 eV (570 for vdW-DF2). The free adsorbate is in a box, at Γ with 0.01 eV of smearing. The DFT code's cutoffs are the middle of a smooth edge, and its single points have its search for lower electronic states. The slab's runs have no spin.", "slab": "The slab was cut from the bulk crystal, with 7 atomic layers, and Ta outermost on both sides. The lowest 3 are held at the bulk's places. Its cell has 48 Ta, 48 N and 12 H, and one adsorbate on one side, which is 1.12 per nm².", "search": "The learned potential PET-MAD with D3 and another learned potential proposed poses from 208 starts and 24 further moves. DFT took a few steps in 10 trials, and went on to relax 4. The search was for the whole molecule, and didn't look for its reactions, whose products may lie much lower. Starts were put in contact, so a barrier may lie between the gas and a structure here.", "known_errors": "This sort of face wasn't checked against measurements. On others r²SCAN+rVV10 mostly bound small adsorbates too strongly, with mean errors of 23% for atoms, radicals and CO on bare metals, 31% for other molecules there and 41% on bare conducting compounds. Against the RPA on its own structures, on Cu, Ru, Mo and TiN, r²SCAN+rVV10 bound molecules more strongly by 0.42 eV on average (44%, in 38 cases), and atoms and radicals by 0.45 eV (12%, in 17). rev-vdW-DF2 did so by 21% and 13%. In 70 random cases, two searches that were at least as thorough as this one differed by over 0.05 eV in five (by up to 1.2 eV, or about 50%), and in a sixth only one of them found a minimum with the molecule whole. So a lower structure is missed in a few per cent or more. In 25 cases, 1.3 to 2 times the area moved the energy by 0.02 eV on average (1%), and 0.19 at most. On ten metallic faces two more held layers moved CO's and O's energies by 0.06 eV on average (2%), and by 0.13 at most.", "notes": ["θ-TaN has the structure of WC, and isn't the usual hexagonal phase, ε. Barrier films are mostly cubic or amorphous. The full, ordered layer is an idealised ending."], "adsorption_energy_eV": {"r²SCAN+rVV10": -0.06, "rev-vdW-DF2": -0.06, "vdW-DF2": -0.07}, "agreement": "The 3 functionals agree on the sign. They span 0.01 eV, or 17% of r²SCAN+rVV10's value.", "in_r²SCAN+rVV10": {"geometry": {"about": "A bond here is a distance within 0.4 Å of the sum of two covalent radii, or 0.3 Å with H.", "binding": "No atom of it is within bonding distance of the surface, and it has no ordinary hydrogen bond.", "pair_that_comes_nearest_to_a_bond_ang": {"adsorbate H to surface H": 2.27}, "height_of_its_lowest_H_over_the_outermost_N_ang": 2.51, "its_most_changed_bonds_free_and_adsorbed_ang": {"H–H": [[0.741, 0.745]]}, "largest_move_in_the_slab_but_for_H_ang": {"Ta": 0.01}, "shortest_distance_to_its_periodic_images_ang": 10.15}, "parts_of_the_energy_eV": {"straining_the_slab": 0.0, "straining_the_adsorbate": 0.0, "joining_the_two_in_those_shapes": -0.06}, "rVV10's_term_within_the_whole_eV": -0.04, "bader_charges_e": {"net_on_the_adsorbate's_atoms": 0.0}, "dipole_of_the_free_adsorbate_debye": 0.0, "work_function_clean_and_covered_eV": [2.97, 2.98], "vibrations": {"about": "Harmonic and unscaled. The slab is fixed. Modes against the surface are rough, and those under 100 cm⁻¹ aren't listed.", "free_per_cm": [4434], "adsorbed_per_cm": [4374, 248, 245, 150, 102, 100], "change_of_zero_point_energy_on_adsorption_eV": 0.05}, "structure": {"about": "In Å, from the slab's nearest atom, with z along the outward normal.", "cell_ang": [[10.15, 0.0, 0.0], [-5.075, 8.79, 0.0], [0.0, 0.0, 28.0]], "adsorbate": ["H 1.71 -0.01 2.24", "H 1.71 0.00 1.49"], "nearest_atoms_of_the_slab": ["H 0.00 0.00 0.00", "H 2.59 -1.49 0.00", "H 2.59 1.49 0.00", "N 0.03 -0.01 -1.01", "N 2.57 1.46 -1.01", "N 2.57 -1.47 -1.01", "H 0.03 -2.93 0.00", "H 0.03 2.93 0.00", "H 5.11 0.00 0.00", "Ta 1.72 -0.01 -2.24"]}}, "as_the_other_functionals_relaxed_it": {"rev-vdW-DF2": {"lattice_longer_by_percent": 0.3, "distance_from_its_H_to_H_ang": 2.35}, "vdW-DF2": {"lattice_longer_by_percent": 2.7, "distance_from_its_H_to_H_ang": 2.36}}, "orbital_levels_from_the_vacuum_eV": {"about": "An empty level within 1.2 eV of the vacuum is left out.", "r²SCAN+rVV10": {"free_adsorbate": {"highest_filled": -10.78}}}, "runs_below": "They are those on the slab with its adsorbate, and any that ran out of memory. The references' had like inputs, and are left out with their warnings. The first steps were stopped after six on purpose, which the DFT code can call a failure.", "run_times": ["relaxations with a learned potential, and not DFT (110 atoms): 10 s on one shared H100.", "search for poses with the learned potential PET-MAD-S 1.6.0 and D3 (110 atoms): 376 s on 16 vCPUs (Intel Xeon).", "r²SCAN+rVV10 first steps from several poses in the DFT code, 3 runs (110 atoms): 899 to 1,683 s each on 8 vCPUs (AMD EPYC, Intel Xeon).", "r²SCAN+rVV10 relaxation, 2 runs (110 atoms): 579 to 602 s each on 8 vCPUs (AMD EPYC, Intel Xeon).", "r²SCAN+rVV10 forces at displaced structures, for vibrations, in the DFT code (110 atoms): 1,982 s on 8 vCPUs (Intel Xeon).", "run in the DFT code that needed more memory, 2 runs: 1,007 to 1,082 s each on 8 vCPUs (AMD EPYC, Intel Xeon).", "r²SCAN+rVV10 single point (110 atoms): 347 s on 16 vCPUs (AMD EPYC).", "r²SCAN+rVV10 single point (110 atoms): 1,060 s on 8 vCPUs (AMD EPYC).", "rev-vdW-DF2 relaxation (110 atoms): 583 s on 8 vCPUs (Intel Xeon).", "rev-vdW-DF2 single point (110 atoms): 179 s on 8 vCPUs (AMD EPYC).", "vdW-DF2 relaxation (110 atoms): 944 s on 8 vCPUs (Intel Xeon).", "vdW-DF2 single point (110 atoms): 229 s on 8 vCPUs (AMD EPYC)."]}